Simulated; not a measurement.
{"film": "MoSi2", "face": "tetragonal MoSi₂(110)", "precursor": "MoH2Cp2", "co_reactants": ["SiHCl3", "H2"], "abbreviations": {"CpH": "cyclopentadiene, C5H6", "Cp": "cyclopentadienyl, C5H5"}, "about": "A calculated cycle of thermal atomic layer deposition (ALD), in growth on one face of the film itself, so it says nothing of nucleation on another material. Its values are calculated, and use a measurement only where they say so. The precursor and the process may never have been tried, and volatility wasn't calculated. * marks an adsorbed species, (g) a gas and (s) a solid. Formulas show which atoms are joined, and no multiple bonds.", "caveat": "In rev-vdW-DF2's tests of this slab with Cl, CO and an adatom, a finer k-mesh than the energies' moved an energy of adsorption by up to 0.005 eV (0.2%), a wider cell (where the site was the same) by 0.007 eV (0.3%), and more held layers by 0.04 eV (2.1%), where the percentages are of those energies' mean size. The film is taken to be this form of the crystal, though it may grow in another, or be amorphous.", "series": ["Thermal ALD on tetragonal MoSi₂(110) with SiHCl3 and then H2, in which the metal's precursor changes", "Thermal ALD on tetragonal MoSi₂(110) from MoH2Cp2, in which the co-reactant changes", "Thermal ALD from MoH2Cp2 and SiHCl3 and then H2, in which the film or its face changes"], "conditions": "MoH2Cp2 at 10 Pa for 2 s, then SiHCl3 at 100 Pa for 10 s, then H2 at 100 Pa for 10 s, each followed by 5 s in vacuum.", "method": {"slab": "The slab was cut from the crystal at rev-vdW-DF2's lattice (a = 3.215, c = 7.867 Å), and is 6.8 Å thick, with its lowest 50% of atoms held and Mo and Si outermost. In rev-vdW-DF2 its surface energy is 8% above that of the lowest face that was tried, (112), at chemical potentials midway between those of the film's equilibria with its two neighbouring solids.", "dft": "Plane-wave PAW DFT in our DFT code. Each adsorbed fragment and each step was calculated alone on a slab about 11 to 14 Å wide. Learned potentials proposed poses and paths, and rev-vdW-DF2 gave the structures and the adsorbates' harmonic vibrations. r²SCAN+rVV10, optB88-vdW and RPBE are single points on those. optB88-vdW is close kin to rev-vdW-DF2, so their agreement shows little. RPBE has no dispersion, and can leave a molecule unbound on those structures, which acts as a false barrier to its landing, so its kinetics means little for bulky precursors.", "network": "The steps were listed by rule: the loss of each ligand, the scissions of small fragments, chosen transfers of H and of ligands, and the ways to volatile products. A step outside that list may be faster. A metal complex or silane that any of our cycles doses is taken only in the pose in which it lands, even where a step makes it on the face. Some have a form that is lower by 0.2 to about 2 eV, so such a step can be far too slow. A larger ligand breaks down only by the one or two routes that a rough search with the learned potential PET-MAD found easiest, and takes H in one order. That choice matters: for one Ru precursor, adding other cycles' carbon fragments cut the growth 7 to 600 times, and the precursor's own deposition thousands of times.", "rates": "Harmonic transition-state theory, on the adsorbates' own modes less a saddle's lowest, with those under 50 cm⁻¹ raised to that, and ideal gases with their full entropy. There's no tunnelling, and equivalent paths count once. Diffusion and a molecule's landing in its adsorbed state are assumed to have no barrier. An atom joins or leaves a solid, with no barrier, as a bare adatom. On a flat face a lone one usually lies well above the solid, so the last ligand may leave more easily at a real step or island. A metal atom can also do so with one of the face's O, as at a kink, and in a further run with one halogen. Either can give etching, which may or may not be real. Where DFT's layers of a compound film's own elements, or of Al or Zn, gather into islands, atoms also pass straight between those and the solids, which can speed etching as well as growth, though a step's values are a lone adatom's. Other atoms first have to leave theirs.", "simulation": "Our own mean-field rate equations, with 15 sites a nm² and nothing fitted to measurements, ran from the clean face for up to 100 cycles. Residues can go on building up for thousands, so even a growth that isn't marked as still changing may later fall, or stop. By-products never return, one with a metal, Si or B but no C or H leaves no faster than its vapour pressure in that functional allows (where it isn't also a reactant, and the calculated solids and 100 Pa of O2 can make it up; RPBE's is often many powers of ten above the others', and can give false etching), and the face keeps its structure. In a cycle, residues stay on top and block the face, and a solid that their chemical potentials favour is only noted. The precursor was also run by itself, on the steps that all its cycles on this face share, and once more with its metal's carbides, nitrides, oxides and phosphides free to grow and one atomic layer of the film within reach. Any carbon of its own can also become graphite, with no barrier, in a third such run, and in no other. In those three its own O, and its N except on a nitride, are crowded as its other fragments are. No other solid has a surface of its own, so the model can miss the growth of an oxide that ends a real window. The cycles ended sooner only where they repeated exactly, or were very slow to integrate. Any others are marked as still changing if their deposit varied by over 5% plus 0.005 atoms a nm² in the last 30, unless they swing. A swing's mean can depend on the time steps. The metal and each calculated compound of the film's two elements can grow, with no barrier to nucleation or to mixing, though a bare metal atom reaches a compound only through its pure solid, and one atomic layer of the earlier film can react in each cycle, or in the whole of a reactant's run by itself. Many windows rest on that depth. Si or B that nothing takes up stays adsorbed, so its dose limits itself by assumption. Bare foreign adatoms that are under 1e-20 a site name no solid, unless the face also holds islands of them, or bare carbon chains.", "crowding": "A fragment's binding weakens as in DFT's layers of it, or of one with the same two or more atoms other than H, and steeply beyond the densest, which a small cell can make too sharp for a large ligand. Any other, and NH3, is raised by the layer's spreading pressure times its van der Waals footprint, and if it's volatile by at most its binding. Any attraction in DFT's layers is left out, unless single atoms gather into islands. A gas with a calculated vapour pressure counts as volatile above 1e-4 Pa, a sharp switch that can itself start or stop the growth. Only this cycle's own layers lend their curves, so another cycle on this face may crowd the same fragment differently. A molecule that may lie on top of the layer takes almost no room, so one that evaporates slowly can pile up past a layer. A metal complex's saddle is raised as its reactants are, and any other by the mean of its two sides. There are no hydrogen bonds between unlike species, so NH3 and H2O are hindered too much. In 5678 of our rev-vdW-DF2 calculations of a fragment or a saddle in a layer of another, made after this rule was chosen, the mean rise was 0.52 eV, and 0.80 eV by this rule, whose mean error was 0.50 eV (77% of the rises' mean size). 40% of those layers were of O, CO, Cl or F, and 75% on pure metals. A full layer can jam, since a step's products need their whole size in it, which can give a false lack of growth. Growth can be very sensitive to those sizes: making one residue 7% smaller cut one cycle's a hundredfold, and giving fragments that differ only in H their own sizes, in place of one, moved some onsets by over 200 K, in several functionals alike. The model also assumes that H crowds only H, that bare metal atoms crowd only each other, that a co-reactant's own O, N, halogen, Si, B, Al or Zn species crowd only each other (but for O beside a halide or oxide precursor), and that all the rest crowd each other. In DFT's layers those groups do crowd each other. The assumption stands in for a real layer's defects and for reactions on top of it, so the groups' amounts can add up to more than a real face holds. One further run has a single group. Where a layer was calculated in two cells, and its lone fragment binds more strongly in the wider one than in the narrower, that gain is left out, as is any smaller repulsion."}, "checks_against_measurements": ["This model missed our pass mark against published processes (70% of each outcome right, and temperatures within 50 K, better than guessing their median and 75% in order). So did an earlier version, whose cases guided its changes. It ran at its own doses, on flat faces, and is fitted to no case, but wasn't built blind to any. Growth counted, self-limited or not, at any temperature that the paper tried, unless one foreign solid stayed favoured. The figures are rev-vdW-DF2's. Its new cases are too few for a pass. Of 6 processes that grew the metal, it grew it in 3, but all of those are just old cases with one more dose. In 6 that grew an oxide or a nitride, it grew no metal, but nothing else either. For 7 precursors, its temperatures of decomposition were a mean 219 K from the published ones (42% of the absolute temperature; +162 K with its sign), or 120 K (23%; +40 K) if their carbon can become graphite, against 85 K for guessing their median. Many of the published ones are only upper bounds, and one is disputed. On the old cases, which are no test of the changes, it grew the metal in 19 of the 24 that did (RPBE in 4, and rev-vdW-DF2 in 2 if every adsorbate crowds every other), and wrongly in 3 of the 11 that didn't. It was off by 78 K (16%; +58 K) in 18 lowest reported temperatures of growth, against 47 K for guessing, and by 267 K (50%; +255 K) in 8 of decomposition, or 126 K (24%; +37 K) with graphite, against 86 K. Temperatures outside 50 to 650 °C count as those ends, and without graphite 9 of the 15 precursors didn't decompose below 650 °C. Most of the processes that grew the metal burn the ligands of Ru, Rh or Ir, and none confirms the model's growth from a chloride, or of a silicide or an aluminide.", "The model also missed our pass mark on published processes for Co, Cu, Ni, Pt, W and four nitrides, with no silicide or aluminide among them. They were listed beforehand, but the model was then changed after runs on closely related cycles, and a few weren't calculated. In rev-vdW-DF2 it grew the metal in 13 of 15 that did (7 if every adsorbate crowds every other, and 4 in RPBE), though two of those were only a Cu precursor's own decomposition. The count stayed at 13 until more of nitrogen's steps were added, which made it 14, but that came after these results had been seen, so the gain is no test. It grew the metal in just 2 of 12 more that had been set aside as poorer tests. It grew a conducting nitride in 2 of 10 that did, and only from 450 °C. Of 28 that gave an oxide, another nitride or nothing, it wrongly grew the conductor in 11 (4 with that crowding), and nothing in 14. With O₂ or O₃ as the only co-reactant, all 12 processes of Co, Cu, Ni and W really gave oxides, but it gave the metal in 7. It was off by a mean 122 K (23% of the absolute temperature; +89 K with its sign) in 11 lowest reported temperatures of growth, most of all on the nitrides, against 79 K for guessing their median. In 11 temperatures of decomposition, many only bounds and none on Cu or Ni, it was off by 264 K (51%; +264 K), or 135 K (26%; +84 K) with graphite, against 66 K. Those figures count as 650 °C the 2 that didn't grow below that, and the 7 that didn't decompose (1 with graphite).", "Against the tabulated enthalpies of 26 whole reactions of 12 precursors (halides, carbonyls and RuO₄), for each molecule of precursor, the mean absolute error was 1.57 eV (47% of the mean size) in rev-vdW-DF2, 1.59 (47%) in r²SCAN+rVV10, 1.94 (57%) in optB88-vdW and 1.76 (52%) in RPBE. Every one was too far uphill in every method, so the methods' spread doesn't show this error. VASP repeated three of them in all but RPBE, and was a further 0.05 to 0.36 eV uphill (2% to 13% of the error). In rev-vdW-DF2, 93 differences between them of over 0.3 eV (5.1 on average) were 15% off, and 95% had the right sign. So rev-vdW-DF2 missed our pass mark (0.5 eV and 15%). For 3 that burn two precursors' ligands, the mean absolute error was 5.53 eV (8.9% of the mean size) in rev-vdW-DF2, 4.46 (7.1%) in r²SCAN+rVV10, 5.67 (9.1%) in optB88-vdW and 4.88 (7.8%) in RPBE. So rev-vdW-DF2 missed our pass mark (the same).", "Against 15 barriers of small molecules on Ru, Rh, Ir and NiAl, derived from measurements (three are those of functionals that match molecular beams, one of them RPBE), the mean absolute error was 0.41 eV (46% of the mean size) in rev-vdW-DF2, 0.50 (55%) in r²SCAN+rVV10, 0.35 (39%) in optB88-vdW and 0.16 (18%) in RPBE. On average rev-vdW-DF2 put the 7 from the gas 0.56 eV (77%) too low, the 5 splittings on the surface 0.29 eV (31%) too low and the 3 recombinations 0.28 eV (22%) too high. In rev-vdW-DF2, 29 differences between them of over 0.2 eV (0.87 on average) were 58% off, and 86% had the right sign. So rev-vdW-DF2 missed our pass mark (0.2 eV and 25%, with differences under 50% off and 85% right in sign). RPBE met it. Trends between faces are barely tested. No measured case had a halogen, a precursor or a large ligand, or was on Mo or a silicide.", "Against 9 binding energies of H, O and small molecules on Ru, Rh and Ir, derived from measurements, the mean absolute error was 0.33 eV (29% of the mean size) in rev-vdW-DF2, 0.49 (43%) in r²SCAN+rVV10, 0.33 (29%) in optB88-vdW and 0.29 (25%) in RPBE. In rev-vdW-DF2, all of them were too strong. RPBE's error is mostly that of NH₃ and two alkanes, which it binds too weakly or not at all. In rev-vdW-DF2, 7 differences between them of over 0.2 eV (0.61 on average) were 25% off, and 100% had the right sign. So rev-vdW-DF2 missed our pass mark (0.2 eV and 25%, with differences under 50% off and 85% right in sign). Trends between faces are barely tested. No measured case had a halogen, a precursor or a large ligand, or was on Mo or a compound."], "this_network": {"fragments": 84, "steps": {"with a saddle": 111, "with no saddle on their lowest proposed path": 2, "with an estimated top": 4, "dropped, since a fragment of theirs falls apart by itself": 1}, "layers": 14}, "how_steps_are_given": "Each functional's list is the reaction energy and the barrier (electronic, in eV), and log10 of the rate constant per second at 200, 300 and 400 °C. All are for the bare face, and count from reactants that lie apart, so crowding changes them. A rate is the constant times each reactant's coverage, and a landing's is for one site at its dose's pressure. The bonds and the prefactor are rev-vdW-DF2's, and the prefactor goes with the electronic barrier at 300 °C. The lists of fastest steps rank only scissions, chosen transfers and desorption, and not additions or most other reverse steps, which may be faster.", "cycle": {"simulation": "rev-vdW-DF2's at 525 °C", "outcome": "self-limited growth, with solid C favoured", "its last cycle's balance for each Mo atom, to two figures, without traces but with side reactions, which an endless supply of gas can make huge": "MoH2Cp2(g) + 6.5e+06 SiHCl3(g) → MoSi2(s) + 3.2e+06 SiCl4(g) + 770 SiH2Cl2(g) + 3.2e+06 SiCl2(g) + 0.086 C2H4(g) + 3 C2H2(g) + 3.2e+06 H2(g) + 0.061 CH3(g) + 3.7 CH4(g) + 4800 HCl(g)", "route": "One closed route along that cycle's net flows, for one unit of MoSi2. Others run beside it, so its net reaction needn't be the balance. On balance this route takes up no H2.", "net": {"reaction": "MoH2Cp2(g) + 4 SiHCl3(g) → MoSi2(s) + 2 SiCl4(g) + 5 C2H2(g) + H2(g) + 4 HCl(g)", "electronic energy, and free energy at 200, 300 and 400 °C with each gas at 1 bar, in eV": {"rev-vdW-DF2": [12.28, 6.81, 5.78, 4.75], "r²SCAN+rVV10": [13.03, 7.56, 6.54, 5.51], "optB88-vdW": [12.46, 6.99, 5.97, 4.94], "RPBE": [11.23, 5.76, 4.73, 3.7]}, "agreement": "The functionals agree on the sign at 300 °C, where they differ by up to 1.81 eV, or 31% of its mean size.", "by_other_methods": {"about": "Enthalpy at 298 K, partly from measurement. The gases and the solid's free atoms are in each method, in Gaussians, with rev-vdW-DF2's vibrations. The atoms condense by their elements' measured enthalpies of sublimation (CRC Handbook, 2000), and a compound forms from its elements in rev-vdW-DF2. It has no spin–orbit coupling, whose lowering of a heavy atom would put deposition further downhill. No rate or simulation uses it. Against the tabulated enthalpies of 12 reductions of gaseous halides and oxides by H₂, the mean absolute error was 0.46 eV (20% of the mean size) in ωB97M-V, 0.55 (23%) in ωB97M(2) and 0.35 (15%) in CCSD(T). So ωB97M-V missed our pass mark (0.5 eV and 15%). On the 26 reactions by which the slabs' methods were checked, the mean absolute error was 0.72 eV (21% of the mean size) in ωB97M-V, 0.85 (25%) in ωB97M(2) and 0.32 (9.4%) in CCSD(T). On the 3 that burn ligands, the mean absolute error was 1.68 eV (2.7% of the mean size) in ωB97M-V, 1.68 (2.7%) in ωB97M(2) and 0.32 (2.1%) in CCSD(T) (on the 1 that gave a value). No scored case had Rh or Ir.", "enthalpy_at_25_°C_eV": {"CCSD(T)": 10.36, "ωB97M-V": 10.77, "ωB97M(2)": 11.11}}}, "doses": [{"dose": "MoH2Cp2", "sum": "MoH2Cp2(g) + 2 CHCHC* + 2 Si* → MoSi2(s) + 4 CCHCHC* + 4 H2(g)", "steps": [{"step": "MoH2Cp2(g) → MoH2Cp2*", "rev-vdW-DF2": [-2.82, 0.0, 3.7, 3.7, 3.7], "r²SCAN+rVV10": [-2.84, 0.0, 3.7, 3.7, 3.7], "optB88-vdW": [-2.83, 0.0, 3.7, 3.7, 3.7], "RPBE": [-0.8, 0.0, 3.7, 3.7, 3.7]}, {"step": "MoH2Cp2* → MoH2(cyclo[CCHCHCHCH])(Cp)* + H*", "rev-vdW-DF2": [-0.8, 0.43, 9.7, 10.2, 10.6], "r²SCAN+rVV10": [-0.79, 0.52, 8.7, 9.4, 9.9], "optB88-vdW": [-0.66, 0.53, 8.5, 9.3, 9.8], "RPBE": [-0.66, 0.61, 7.7, 8.6, 9.2], "bonds_at_the_saddle": "C–H 1.53 Å", "log10_prefactor": 14.0}, {"step": "MoH2(cyclo[CCHCHCHCH])(Cp)* → MoH2(Cp)* + cyclo[CCHCHCHCH]*", "rev-vdW-DF2": [0.48, 1.71, -4.2, -1.1, 1.1], "r²SCAN+rVV10": [0.37, 1.75, -4.6, -1.4, 0.8], "optB88-vdW": [0.51, 1.59, -3.0, -0.1, 2.0], "RPBE": [0.51, 1.54, -2.4, 0.4, 2.4], "bonds_at_the_saddle": "Mo–C 3.23 Å", "log10_prefactor": 13.9}, {"step": "MoH2(Cp)* → MoH(Cp)* + H*", "rev-vdW-DF2": [-0.13, 0.37, 9.6, 10.2, 10.7], "r²SCAN+rVV10": [-0.1, 0.36, 9.6, 10.3, 10.7], "optB88-vdW": [-0.17, 0.38, 9.4, 10.1, 10.6], "RPBE": [-0.13, 0.36, 9.7, 10.3, 10.7], "bonds_at_the_saddle": "Mo–H 2.97 Å", "log10_prefactor": 13.4}, {"step": "MoH(Cp)* → Mo(Cp)* + H*", "rev-vdW-DF2": [0.81, 0.81, 5.9, 7.5, 8.6], "r²SCAN+rVV10": [0.91, 0.91, 4.9, 6.6, 7.9], "optB88-vdW": [0.74, 0.74, 6.6, 8.0, 8.9], "RPBE": [0.62, 0.62, 7.6, 8.8, 9.6], "bonds_at_the_saddle": "Mo–H 2.71 Å", "log10_prefactor": 14.6}, {"step": "Mo(Cp)* → Mo(cyclo[CCHCHCHCH])* + H*", "rev-vdW-DF2": [0.33, 0.77, 5.2, 6.4, 7.2], "r²SCAN+rVV10": [0.4, 0.84, 4.5, 5.8, 6.7], "optB88-vdW": [0.39, 0.9, 3.8, 5.2, 6.2], "RPBE": [0.61, 1.07, 2.1, 3.8, 5.0], "bonds_at_the_saddle": "C–H 1.69 Å", "log10_prefactor": 13.2}, {"step": "Mo(cyclo[CCHCHCHCH])* → Mo* + cyclo[CCHCHCHCH]*", "note": "Its top is the highest of several saddles.", "rev-vdW-DF2": [1.36, 1.9, -7.9, -4.4, -1.9], "r²SCAN+rVV10": [1.53, 2.16, -10.7, -6.7, -3.9], "optB88-vdW": [1.37, 1.92, -8.1, -4.5, -2.0], "RPBE": [1.66, 2.28, -11.9, -7.7, -4.7], "bonds_at_the_saddle": "Mo–C 2.91 Å", "log10_prefactor": 12.3}, {"step": "cyclo[CCHCHCHCH]* → cyclo[CCCHCHCH]* + H*", "times": "2", "rev-vdW-DF2": [-0.57, 0.56, 9.8, 10.5, 11.1], "r²SCAN+rVV10": [-0.64, 0.55, 9.9, 10.6, 11.2], "optB88-vdW": [-0.56, 0.55, 9.9, 10.7, 11.2], "RPBE": [-0.45, 0.48, 10.6, 11.2, 11.7], "bonds_at_the_saddle": "C–H 1.66 Å", "log10_prefactor": 15.5}, {"step": "cyclo[CCCHCHCH]* → CCHCHCHC*", "times": "2", "rev-vdW-DF2": [0.48, 1.97, -5.5, -1.9, 0.6], "r²SCAN+rVV10": [0.44, 2.15, -7.3, -3.4, -0.7], "optB88-vdW": [0.4, 1.86, -4.3, -0.9, 1.4], "RPBE": [0.42, 1.62, -1.7, 1.2, 3.3], "bonds_at_the_saddle": "C–C 1.95 Å", "log10_prefactor": 15.4}, {"step": "CCHCHCHC* → CHCHCHC* + C*", "times": "2", "rev-vdW-DF2": [0.06, 1.15, 1.4, 3.5, 5.0], "r²SCAN+rVV10": [-0.1, 1.18, 1.1, 3.2, 4.7], "optB88-vdW": [0.07, 1.12, 1.7, 3.8, 5.2], "RPBE": [0.25, 1.13, 1.6, 3.7, 5.1], "bonds_at_the_saddle": "C–C 2.25 Å", "log10_prefactor": 13.6}, {"step": "CHCHCHC* → CCHCHC* + H*", "times": "2", "rev-vdW-DF2": [0.03, 0.77, 6.3, 7.5, 8.3], "r²SCAN+rVV10": [-0.01, 0.81, 5.9, 7.2, 8.1], "optB88-vdW": [0.05, 0.85, 5.5, 6.8, 7.8], "RPBE": [0.23, 0.97, 4.2, 5.8, 6.9], "bonds_at_the_saddle": "C–H 1.48 Å", "log10_prefactor": 14.3}, {"step": "CHCHC* + C* → CCHCHC*", "times": "2", "rev-vdW-DF2": [-0.03, 1.97, -7.8, -4.1, -1.5], "r²SCAN+rVV10": [0.02, 2.24, -10.6, -6.5, -3.6], "optB88-vdW": [0.02, 1.89, -6.8, -3.3, -0.9], "RPBE": [0.03, 1.94, -7.4, -3.8, -1.3], "bonds_at_the_saddle": "C–C 1.96 Å", "log10_prefactor": 13.2}, {"step": "2 H* → H2*", "times": "4", "rev-vdW-DF2": [-0.14, 0.15, 11.0, 11.3, 11.5], "r²SCAN+rVV10": [-0.21, 0.1, 11.5, 11.7, 11.8], "optB88-vdW": [-0.1, 0.22, 10.3, 10.7, 11.0], "RPBE": [-0.2, 0.11, 11.4, 11.6, 11.8], "bonds_at_the_saddle": "H–H 1.38 Å", "log10_prefactor": 12.6}, {"step": "H2* → H2(g)", "times": "4", "rev-vdW-DF2": [0.61, 0.61, 8.6, 9.6, 10.3], "r²SCAN+rVV10": [0.69, 0.69, 7.7, 8.9, 9.7], "optB88-vdW": [0.55, 0.55, 9.3, 10.1, 10.7], "RPBE": [0.38, 0.38, 11.1, 11.6, 12.0], "log10_prefactor": 15.0}, {"step": "Mo* → Mo(s)", "reaction_energy_eV": {"rev-vdW-DF2": -1.89, "r²SCAN+rVV10": -2.04, "optB88-vdW": -1.8, "RPBE": -1.8}}, {"step": "1/2 Mo(s) + Si* → 1/2 MoSi2(s)", "times": "2", "reaction_energy_eV": {"rev-vdW-DF2": -0.36, "r²SCAN+rVV10": -0.43, "optB88-vdW": -0.25, "RPBE": -0.44}}]}, {"dose": "SiHCl3", "sum": "4 SiHCl3(g) → 2 SiCl4(g) + 4 HCl(g) + 2 Si*", "steps": [{"step": "SiHCl3(g) → SiHCl3*", "times": "4", "rev-vdW-DF2": [-1.82, 0.0, 4.8, 4.8, 4.8], "r²SCAN+rVV10": [-1.82, 0.0, 4.8, 4.8, 4.8], "optB88-vdW": [-1.77, 0.0, 4.8, 4.8, 4.8], "RPBE": [-0.67, 0.0, 4.8, 4.8, 4.8]}, {"step": "SiHCl3* → SiHCl2* + Cl*", "times": "2", "rev-vdW-DF2": [-0.27, 0.19, 10.8, 11.1, 11.4], "r²SCAN+rVV10": [-0.12, 0.21, 10.5, 10.9, 11.2], "optB88-vdW": [-0.31, 0.18, 10.9, 11.3, 11.5], "RPBE": [-0.05, 0.2, 10.7, 11.1, 11.3], "bonds_at_the_saddle": "Cl–Si 3.35 Å", "log10_prefactor": 12.8}, {"step": "SiHCl3* → SiCl3* + H*", "times": "2", "rev-vdW-DF2": [0.02, 0.16, 10.7, 11.0, 11.1], "r²SCAN+rVV10": [0.17, 0.23, 10.0, 10.4, 10.6], "optB88-vdW": [0.01, 0.16, 10.7, 10.9, 11.1], "RPBE": [0.16, 0.21, 10.2, 10.5, 10.8], "bonds_at_the_saddle": "Si–H 2.70 Å", "log10_prefactor": 12.3}, {"step": "SiHCl2* → SiHCl* + Cl*", "times": "2", "rev-vdW-DF2": [-0.27, 0.14, 11.9, 12.1, 12.3], "r²SCAN+rVV10": [-0.46, 0.1, 12.3, 12.5, 12.6], "optB88-vdW": [-0.24, 0.09, 12.3, 12.5, 12.6], "RPBE": [-0.54, 0.0, 13.0, 13.1, 13.1], "bonds_at_the_saddle": "Cl–Si 3.02 Å", "log10_prefactor": 13.3}, {"step": "SiCl3* + Cl* → SiCl4*", "times": "2", "rev-vdW-DF2": [0.46, 0.75, 4.3, 5.7, 6.7], "r²SCAN+rVV10": [0.47, 0.72, 4.6, 5.9, 6.9], "optB88-vdW": [0.45, 0.73, 4.5, 5.9, 6.9], "RPBE": [0.51, 0.75, 4.3, 5.7, 6.7], "bonds_at_the_saddle": "Si–Cl 4.05 Å", "log10_prefactor": 12.3}, {"step": "SiCl4* → SiCl4(g)", "times": "2", "rev-vdW-DF2": [1.82, 1.82, -3.1, 0.2, 2.4], "r²SCAN+rVV10": [1.62, 1.62, -0.9, 1.9, 3.9], "optB88-vdW": [1.85, 1.85, -3.3, -0.1, 2.2], "RPBE": [0.37, 0.37, 12.5, 13.0, 13.1], "log10_prefactor": 16.2}, {"step": "SiHCl* → SiCl* + H*", "times": "2", "note": "Its lowest proposed path had no saddle. Any further barrier is the height of a pose on that path over the lowest one.", "rev-vdW-DF2": [0.07, 0.07, 13.0, 13.1, 13.1], "r²SCAN+rVV10": [0.12, 0.12, 12.8, 13.0, 13.1], "optB88-vdW": [0.05, 0.05, 13.0, 13.1, 13.1], "RPBE": [0.07, 0.07, 13.0, 13.1, 13.1], "log10_prefactor": 13.7}, {"step": "SiCl* + H* → HCl* + Si*", "times": "2", "note": "Its top isn't a converged saddle, but is held where a learned potential's was.", "rev-vdW-DF2": [0.75, 1.18, 0.3, 2.6, 4.1], "r²SCAN+rVV10": [0.81, 1.27, -0.6, 1.8, 3.4], "optB88-vdW": [0.78, 1.18, 0.3, 2.5, 4.1], "RPBE": [0.91, 1.19, 0.2, 2.4, 4.0], "log10_prefactor": 12.9}, {"step": "Cl* + H* → HCl*", "times": "2", "rev-vdW-DF2": [1.17, 1.21, 0.2, 2.5, 4.1], "r²SCAN+rVV10": [1.17, 1.2, 0.2, 2.5, 4.1], "optB88-vdW": [1.23, 1.27, -0.5, 1.9, 3.6], "RPBE": [1.1, 1.12, 1.0, 3.2, 4.7], "bonds_at_the_saddle": "Cl–H 1.34 Å", "log10_prefactor": 13.1}, {"step": "HCl* → HCl(g)", "times": "4", "rev-vdW-DF2": [0.51, 0.51, 9.6, 10.4, 10.9], "r²SCAN+rVV10": [0.55, 0.55, 9.1, 10.0, 10.6], "optB88-vdW": [0.51, 0.51, 9.5, 10.3, 10.9], "RPBE": [0.04, 0.04, 13.0, 13.1, 13.1], "log10_prefactor": 14.9}]}, {"dose": "H2", "sum": "4 CCHCHC* + 3 H2(g) → 5 C2H2(g) + 2 CHCHC*", "steps": [{"step": "H2(g) → H2*", "times": "3", "rev-vdW-DF2": [-0.61, 0.0, 5.8, 5.7, 5.7], "r²SCAN+rVV10": [-0.69, 0.0, 5.8, 5.7, 5.7], "optB88-vdW": [-0.55, 0.0, 5.8, 5.7, 5.7], "RPBE": [-0.38, 0.0, 5.8, 5.7, 5.7]}, {"step": "H2* → 2 H*", "times": "3", "rev-vdW-DF2": [0.14, 0.29, 10.7, 11.1, 11.4], "r²SCAN+rVV10": [0.21, 0.31, 10.4, 10.9, 11.2], "optB88-vdW": [0.1, 0.32, 10.4, 10.8, 11.2], "RPBE": [0.2, 0.31, 10.5, 10.9, 11.2], "bonds_at_the_saddle": "H–H 1.38 Å", "log10_prefactor": 13.6}, {"step": "CCHCHC* + H* → CHCHCHC*", "times": "4", "rev-vdW-DF2": [-0.03, 0.74, 4.9, 6.2, 7.2], "r²SCAN+rVV10": [0.01, 0.82, 4.1, 5.6, 6.6], "optB88-vdW": [-0.05, 0.79, 4.4, 5.8, 6.8], "RPBE": [-0.23, 0.74, 4.9, 6.3, 7.2], "bonds_at_the_saddle": "C–H 1.48 Å", "log10_prefactor": 12.8}, {"step": "CHCHCHC* → CHCHC* + CH*", "times": "4", "rev-vdW-DF2": [-0.82, 1.37, -0.4, 2.1, 3.8], "r²SCAN+rVV10": [-1.01, 1.45, -1.2, 1.4, 3.2], "optB88-vdW": [-0.83, 1.41, -0.8, 1.7, 3.5], "RPBE": [-0.74, 1.44, -1.1, 1.5, 3.3], "bonds_at_the_saddle": "C–C 2.14 Å", "log10_prefactor": 14.1}, {"step": "CHCHC* → CHC* + CH*", "times": "2", "rev-vdW-DF2": [0.25, 2.01, -7.0, -3.4, -0.8], "r²SCAN+rVV10": [0.15, 2.19, -8.9, -4.9, -2.2], "optB88-vdW": [0.31, 2.04, -7.3, -3.6, -1.0], "RPBE": [0.25, 2.02, -7.1, -3.5, -0.9], "bonds_at_the_saddle": "C–C 1.97 Å", "log10_prefactor": 14.3}, {"step": "CHC* + H* → C2H2*", "times": "2", "rev-vdW-DF2": [-1.05, 0.79, 4.3, 5.7, 6.8], "r²SCAN+rVV10": [-1.11, 0.82, 4.0, 5.5, 6.6], "optB88-vdW": [-1.11, 0.8, 4.2, 5.7, 6.7], "RPBE": [-1.1, 0.86, 3.5, 5.1, 6.2], "bonds_at_the_saddle": "C–H 1.69 Å", "log10_prefactor": 12.7}, {"step": "2 CH* → C2H2*", "times": "3", "rev-vdW-DF2": [0.79, 2.44, -12.5, -8.0, -4.8], "r²SCAN+rVV10": [1.08, 2.77, -16.0, -10.9, -7.3], "optB88-vdW": [0.8, 2.46, -12.8, -8.2, -5.0], "RPBE": [0.66, 2.4, -12.1, -7.6, -4.5], "bonds_at_the_saddle": "C–C 2.02 Å", "log10_prefactor": 13.4}, {"step": "C2H2* → C2H2(g)", "times": "5", "rev-vdW-DF2": [3.12, 3.12, -15.1, -9.5, -5.5], "r²SCAN+rVV10": [3.34, 3.34, -17.4, -11.4, -7.1], "optB88-vdW": [3.03, 3.03, -14.1, -8.6, -4.8], "RPBE": [2.4, 2.4, -7.5, -3.2, -0.1], "log10_prefactor": 18.0}]}]}, "competing_reactions": {"fastest_steps_of_each_reactant_and_ligand": {"MoH2Cp2*": [{"step": "MoH2Cp2* → MoHCp2* + H*", "rev-vdW-DF2": [0.33, 0.34, 9.7, 10.3, 10.7], "r²SCAN+rVV10": [0.35, 0.37, 9.3, 10.0, 10.5], "optB88-vdW": [0.32, 0.34, 9.7, 10.3, 10.7], "RPBE": [0.31, 0.33, 9.7, 10.3, 10.7], "bonds_at_the_saddle": "Mo–H 2.90 Å", "log10_prefactor": 13.3}, {"step": "MoH2Cp2* → MoH2(cyclo[CCHCHCHCH])(Cp)* + H*", "values": "as above"}, {"step": "MoH2Cp2* → MoH2(Cp)* + (Cp)*", "rev-vdW-DF2": [-0.28, 0.35, 9.3, 10.0, 10.4], "r²SCAN+rVV10": [-0.41, 0.33, 9.6, 10.2, 10.6], "optB88-vdW": [-0.13, 0.31, 9.7, 10.3, 10.7], "RPBE": [-0.17, 0.21, 10.8, 11.2, 11.4], "bonds_at_the_saddle": "Mo–C 2.99 Å", "log10_prefactor": 13.0}, {"step": "MoH2Cp2* → MoH2Cp2(g)", "rev-vdW-DF2": [2.82, 2.82, -12.8, -7.5, -3.9], "r²SCAN+rVV10": [2.84, 2.84, -13.0, -7.7, -4.0], "optB88-vdW": [2.83, 2.83, -12.9, -7.6, -4.0], "RPBE": [0.8, 0.8, 8.8, 10.3, 11.3], "log10_prefactor": 17.3}], "SiHCl3*": [{"step": "SiHCl3* → SiHCl2* + Cl*", "values": "as above"}, {"step": "SiHCl3* → SiCl3* + H*", "values": "as above"}, {"step": "SiHCl3* → SiHCl3(g)", "rev-vdW-DF2": [1.82, 1.82, -2.5, 0.8, 3.0], "r²SCAN+rVV10": [1.82, 1.82, -2.5, 0.8, 3.1], "optB88-vdW": [1.77, 1.77, -1.9, 1.2, 3.4], "RPBE": [0.67, 0.67, 9.8, 10.9, 11.7], "log10_prefactor": 16.8}], "H2*": [{"step": "H2* → 2 H*", "values": "as above"}, {"step": "H2* → H2(g)", "values": "as above"}], "(Cp)*": [{"step": "(Cp)* → cyclo[CCHCHCHCH]* + H*", "rev-vdW-DF2": [-0.03, 0.89, 6.3, 7.7, 8.7], "r²SCAN+rVV10": [-0.01, 0.97, 5.5, 7.0, 8.1], "optB88-vdW": [-0.03, 0.95, 5.7, 7.2, 8.3], "RPBE": [0.02, 0.93, 5.9, 7.4, 8.4], "bonds_at_the_saddle": "C–H 1.75 Å", "log10_prefactor": 15.6}]}, "the_precursor_alone": {"about": "One dose and purge of the precursor on the clean face at 400 °C, in rev-vdW-DF2's simulation.", "gases_given_off_less_taken_up_per_nm2": {"H2(g)": 5.6, "MoH2Cp2(g)": -2.3}, "left_on_each_nm2": {"Mo(cyclo[CCHCHCHCH])*": 2.1, "cyclo[CCCHCHCH]*": 1.9, "Si*": 0.91, "cyclo[CH(Si)CHCHCHCH]*": 0.29, "CCHCHC*": 0.22, "C2*": 0.074}, "one_of_its_routes": "MoH2Cp2(g) → Mo(cyclo[CCHCHCHCH])* + cyclo[CCCHCHCH]* + 5/2 H2(g)", "steps": [{"step": "MoH2Cp2(g) → MoH2Cp2*", "values": "as above"}, {"step": "MoH2Cp2* → MoH2(cyclo[CCHCHCHCH])(Cp)* + H*", "values": "as above"}, {"step": "MoH2(cyclo[CCHCHCHCH])(Cp)* → MoH2(Cp)* + cyclo[CCHCHCHCH]*", "values": "as above"}, {"step": "MoH2(Cp)* → MoH(Cp)* + H*", "values": "as above"}, {"step": "MoH(Cp)* → Mo(Cp)* + H*", "values": "as above"}, {"step": "Mo(Cp)* → Mo(cyclo[CCHCHCHCH])* + H*", "values": "as above"}, {"step": "cyclo[CCHCHCHCH]* → cyclo[CCCHCHCH]* + H*", "values": "as above"}, {"step": "2 H* → H2*", "times": "5/2", "values": "as above"}, {"step": "H2* → H2(g)", "times": "5/2", "values": "as above"}]}, "by_thermodynamics": {"about": "Each reactant's most favourable overall reaction by itself or with the film, whatever its rate, among the calculated solids and this network's gases, by rev-vdW-DF2's free energy at 300 °C.", "MoH2Cp2": {"reaction": "2 MoSi2(s) + MoH2Cp2(g) → 3 MoC(s) + 4 SiC(s) + 3 CH4(g)", "electronic energy, and free energy at 200, 300 and 400 °C with each gas at 1 bar, in eV": {"rev-vdW-DF2": [-5.44, -6.57, -6.76, -6.95], "r²SCAN+rVV10": [-5.77, -6.89, -7.08, -7.28], "optB88-vdW": [-6.06, -7.18, -7.37, -7.57], "RPBE": [-3.39, -4.51, -4.71, -4.9]}, "agreement": "The functionals agree on the sign at 300 °C, where they differ by up to 2.66 eV, or 41% of its mean size."}, "SiHCl3": {"reaction": "SiHCl3(g) → 1/4 Si(s) + 3/4 SiCl4(g) + 1/2 H2(g)", "electronic energy, and free energy at 200, 300 and 400 °C with each gas at 1 bar, in eV": {"rev-vdW-DF2": [-0.01, -0.08, -0.09, -0.1], "r²SCAN+rVV10": [0.0, -0.07, -0.08, -0.09], "optB88-vdW": [0.0, -0.06, -0.07, -0.09], "RPBE": [0.08, 0.01, 0.0, -0.01]}, "agreement": "The functionals disagree on the sign at 300 °C, where they differ by up to 0.09 eV."}, "H2": "none"}, "decomposition_in_the_gas": {"method": "Single points in Gaussian bases in our DFT code, on PBE0-D3(BJ) structures, for the single steps that a search with the learned potential OrbMol-v2 found likeliest. Saddles have transition-state theory's rates, and bonds that break without one a ceiling, from rejoining at every collision. The rates are for 10 Pa of the vapour in 100 Pa of N2, and are forward ones alone, so less is lost where the products rejoin. Surfaces, chains and routes of several steps aren't counted, and can be far faster. Against 5 measured rates of silanes' and aluminium alkyls' eliminations at high pressure, the rates were off by a mean factor of 18.1 in ωB97M-V, 19.8 in PBE0-D3(BJ) and 86.0 in r²SCAN-D4. As free-energy barriers, in ωB97M-V, 8 differences between them of over 0.2 eV (0.68 on average) were 29% off, and 100% had the right sign. So ωB97M-V missed our pass mark (tenfold, with differences under 50% off and 85% right in sign). No transition metal's rate was checked, nor the slowing at low pressure. These rates aren't in the simulation.", "MoH2Cp2": {"fastest_at_400_°C": "MoH2Cp2 → MoCp2 + H2", "doubts": ["Some of these results are doubtful; see the notes after them."], "log10 of a ceiling on the calculated channels' forward rate per second at 200, 300 and 400 °C": {"ωB97M-V": [-1.3, 1.6, 3.7], "PBE0-D3(BJ)": [-1.9, 1.2, 3.3], "r²SCAN-D4": [-2.4, 0.8, 3.0], "ωB97M(2)": [-4.0, -0.6, 1.8]}, "notes_on_the_results": {"doubts": ["The fastest channel, MoH2Cp2 → MoCp2 + H2, needs a change of spin, so its real rate may be lower by many powers of ten.", "CCSD(T)'s barrier of MoH2Cp2 → MoCp2 + H2 isn't given, as its restricted orbitals can't hold opposed spins."]}}, "SiHCl3": {"fastest_at_400_°C": "SiHCl3 → SiCl2 + HCl", "log10 of the calculated channels' forward rate per second at 200, 300 and 400 °C": {"ωB97M-V": [-18.0, -12.5, -8.6], "PBE0-D3(BJ)": [-16.2, -11.0, -7.4], "r²SCAN-D4": [-15.6, -10.5, -7.0], "ωB97M(2)": [-18.8, -13.1, -9.2], "CCSD(T)": [-18.4, -12.8, -8.9]}}, "H2": {"fastest_at_400_°C": "H2 → 2 H", "log10 of a ceiling on the calculated channels' forward rate per second at 200, 300 and 400 °C": {"ωB97M-V": [-39.8, -31.6, -25.8], "PBE0-D3(BJ)": [-38.0, -30.1, -24.5], "r²SCAN-D4": [-39.4, -31.3, -25.6], "ωB97M(2)": [-39.8, -31.6, -25.8], "CCSD(T)": [-40.2, -31.9, -26.1]}}}}, "simulated_growth": {"about": "Simulated every 25 °C. Growth is the metal's atoms a nm² in the last cycle, and counts from 0.15. It's unlimited, as in chemical vapour deposition, if it's over 30 or if a dose of the precursor by itself still deposits over a quarter as much after 200 to 1,900 s of it, on the shared steps, which lack any traps or routes that this cycle's add. That deposit may then still be changing, by tenfold or more. What one reactant deposits otherwise is named at about that share, and etching is a net loss of the metal. Such rates assume an endless supply of gas. Self-limited growth needn't be saturated, since the cycle may clear the residues that stop a reactant by itself. A window is where growth is self-limited, the metal's share of the deposit is within 9 at.% of the film's, the precursor doesn't go on depositing with its residues, and no foreign solid is named. One is named only if it's favoured at the end of every dose (in unlimited growth, of the precursor's), among the elements and the incomplete set of compounds, nearly all binary, that were calculated. The face also has to hold over one atom a nm² of each of its foreign elements, even if only in whole ligands, so a solid may be favoured within a window too. Of several, the one that gains most for each of its atoms is named, though another may be more stable. All four functionals put every checked deposition from a halide, a carbonyl or RuO4 too far uphill, by about half of its enthalpy's mean size, so a lack of growth, or etching, may be false even where they agree.", "doubt": "As the precursor lands, a ligand already lets go of much of its hold on the metal, so its binding includes that, and its first barriers aren't those of the whole molecule. Whether a search finds such a form is partly chance, and can make similar precursors' binding differ by over 2 eV. The precursor's carbon has no sink in the model's main runs, so any that stays shuts the face, and limits the growth by assumption. A lack of deposition by the precursor alone, or a window's upper end, is therefore no sign that it's stable. In the other limit, if its carbon can also become graphite with no barrier, which may be too easy, the precursor alone first goes on depositing at 575 °C in rev-vdW-DF2. Only bare C atoms and chains become graphite, so any other fragments can jam the face, and delay that by over 100 K. ", "rev-vdW-DF2": {"outcomes": {"50 to 75 °C": "no growth of MoSi2", "100 °C": "no growth of MoSi2, with solid SiC favoured", "125 to 500 °C": "no growth of MoSi2, with solid C favoured", "525 to 625 °C": "self-limited growth, with solid C favoured", "650 °C": "self-limited growth, with solid SiC favoured"}, "°C": [100, 150, 200, 250, 300, 350, 400], "Mo in a cycle": [0, 0, 0, 0, 0, 0.0063, 0], "Si in a cycle": [0, 0, 0, 0, 0, 0.013, 0], "Mo from the precursor alone, with no sink for its carbon": [0, 0, 0, 0, 0, 0.011, 0.015], "Mo from the precursor alone, if its residues can form solids, and its carbon graphite, with no barrier": [0, 0, 0, 0, 0, 0.012, 0.016], "still_changing_in_the_last_cycle": "350 °C", "C left in broken ligands by its first dose": [10, 12, 13, 13, 17, 23, 23], "at_400_°C_where_the_cycles_give_no_growth": {"left_on_each_nm2": {"Si*": 12, "CCHCHC*": 4.6}, "most_limiting_step": "None was found within a few cycles, but making CHCHCHC* → CHCHC* + CH* ten times faster both ways helps later. Over the last 20 of 200 more cycles the mean growth is 2.8e-05 with that haste, and 3.1e-06 without. No other step was followed so long."}}, "r²SCAN+rVV10": {"outcomes": {"50 to 100 °C": "no growth of MoSi2", "125 to 450 °C": "no growth of MoSi2, with solid C favoured", "475 to 575 °C": "no growth of MoSi2, with solid SiC favoured", "600 to 650 °C": "self-limited growth, with solid SiC favoured"}, "°C": [100, 150, 200, 250, 300, 350, 400], "Mo in a cycle": [0, 0, 0, 0, 0, 0, 0.0063], "Si in a cycle": [0, 0, 0, 0, 0, 0, 0.013], "Mo from the precursor alone, with no sink for its carbon": [0, 0, 0, 0, 0, 0, 0], "Mo from the precursor alone, if its residues can form solids, and its carbon graphite, with no barrier": [0, 0, 0, 0, 0, 0, 0], "still_changing_in_the_last_cycle": "425 to 450 °C", "C left in broken ligands by its first dose": [17, 17, 18, 25, 26, 27, 25], "at_400_°C_where_the_cycles_give_no_growth": {"left_on_each_nm2": {"Si*": 12, "CCHCHC*": 2.7, "Mo(cyclo[CCHCHCHCH])*": 1.8}, "most_limiting_step": "None was confirmed. Making Mo(cyclo[CCHCHCHCH])* → Mo* + cyclo[CCHCHCHCH]* ten times faster both ways raises the growth a few cycles later from 0.0062 to 0.049, the most of 25 tried that pile up no residue, but that gain fades. Over the last 20 of 200 more cycles the mean growth is 0.00011 with that haste, and 0.0033 without. No other step was followed so long."}}, "optB88-vdW": {"outcomes": {"50 °C": "no growth of MoSi2", "75 to 500 °C": "no growth of MoSi2, with solid C favoured", "525 to 575 °C": "self-limited growth, with solid C favoured", "600 to 650 °C": "self-limited growth, with solid SiC favoured"}, "°C": [100, 150, 200, 250, 300, 350, 400], "Mo in a cycle": [0, 0, 0, 0, 0, 0.0078, 0], "Si in a cycle": [0, 0, 0, 0, 0, 0.016, 0], "Mo from the precursor alone, with no sink for its carbon": [0, 0, 0, 0, 0, 0.0093, 0.019], "Mo from the precursor alone, if its residues can form solids, and its carbon graphite, with no barrier": [0, 0, 0, 0, 0, 0.0096, 0.021], "still_changing_in_the_last_cycle": "350 °C", "C left in broken ligands by its first dose": [18, 22, 22, 22, 23, 23, 23], "at_400_°C_where_the_cycles_give_no_growth": {"left_on_each_nm2": {"Si*": 11, "CCHCHC*": 4.6}}}, "RPBE": {"outcomes": {"50 to 400 °C": "no growth of MoSi2, with solid C favoured", "425 to 575 °C": "etching, with solid C favoured; a dose converts or removes nearly all of the main solid within reach, so the amounts may depend on that assumed depth", "600 to 650 °C": "etching; a dose converts or removes nearly all of the main solid within reach, so the amounts may depend on that assumed depth"}, "°C": [100, 150, 200, 250, 300, 350, 400], "Mo in a cycle": [0, 0, 0, 0, 0, 0, -0.13], "Si in a cycle": [0, 0, 0, 0, 0, 0, -0.25], "Mo from the precursor alone, with no sink for its carbon": [0, 0, 0, 0, 0, 0, 0], "Mo from the precursor alone, if its residues can form solids, and its carbon graphite, with no barrier": [0, 0, 0, 0, 0, 0, 0], "C left in broken ligands by its first dose": [11, 12, 12, 12, 12, 11, 10], "at_400_°C_where_the_cycles_give_no_growth": {"left_on_each_nm2": {"Mo(cyclo[CCHCHCHCH])*": 1.8, "CHCHC*": 1.6, "CCHCHC*": 0.25}}}, "rev-vdW-DF2, if every adsorbate crowds every other": {"50 °C": "no growth of MoSi2", "75 to 125 °C": "no growth of MoSi2, with solid SiC favoured", "150 to 525 °C": "no growth of MoSi2, with solid C favoured", "550 to 600 °C": "self-limited growth, off the film's composition, with solid C favoured", "625 to 650 °C": "self-limited growth, off the film's composition, with solid MoC favoured"}, "rev-vdW-DF2, if a metal atom can join or leave the film with one halogen, as at a kink": {"50 to 75 °C": "no growth of MoSi2", "100 °C": "no growth of MoSi2, with solid SiC favoured", "125 to 500 °C": "no growth of MoSi2, with solid C favoured", "525 to 625 °C": "self-limited growth, with solid C favoured", "650 °C": "self-limited growth, with solid SiC favoured"}}, "one_simulated_cycle": {"about": "Cycle 10 of rev-vdW-DF2's simulation at 525 °C, on each nm². Only the largest amounts are given.", "doses": [{"dose": "MoH2Cp2", "gases_given_off_less_taken_up": {"H2(g)": 0.83, "MoH2Cp2(g)": -0.22}, "left_after_its_purge": {"Si*": 11, "CCHCHC*": 4.3, "C2*": 0.26, "CHCHC*": 0.22}, "change_in_solids": {"MoSi2(s)": 0.22}}, {"dose": "SiHCl3", "gases_given_off_less_taken_up": {"SiHCl3(g)": -1400000, "SiCl2(g)": 700000, "SiCl4(g)": 700000, "H2(g)": 700000, "HCl(g)": 1000, "SiH2Cl2(g)": 170, "C2H2(g)": 0.33}, "left_after_its_purge": {"Si*": 11, "CCHCHC*": 4.1, "CHCHC*": 0.36, "C*": 0.079}, "change_in_solids": {}}, {"dose": "H2", "gases_given_off_less_taken_up": {"H2(g)": -1.6, "CH4(g)": 0.79, "C2H2(g)": 0.33, "C2H4(g)": 0.019, "HCl(g)": 0.015, "CH3(g)": 0.013}, "left_after_its_purge": {"Si*": 11, "CCHCHC*": 3.3, "CHCHC*": 0.76, "C2*": 0.26, "C*": 0.14}, "change_in_solids": {}}]}, "simulated_window_up_to_400_°C": {"rev-vdW-DF2": "none", "r²SCAN+rVV10": "none", "optB88-vdW": "none", "RPBE": "none", "agreement": "No functional has one.", "rev-vdW-DF2, if every adsorbate crowds every other": "none", "rev-vdW-DF2, if a metal atom can join or leave the film with one halogen, as at a kink": "none"}}